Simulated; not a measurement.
{"formula": "CsSrPSe4", "space_group": "P2_1/m", "property": "refractive index and optical absorption", "method": {"name": "r²SCAN+rVV10 by independent particles, moved to HSE06's gap, without excitons, local fields, phonons or spin–orbit coupling", "program": "dft", "known_error": "In our tests on 54 crystals with direct gaps over 1.2 eV, it missed the refractive index measured below the gap by 3% on average, while Abbe numbers were about a quarter too high, and absorption near the edge was often only half the measured."}, "notes": ["Local fields, which are strong in a molecule or a molecular ion, would lower the index most along its bonds, and can halve the birefringence.", "The onsets share the error of HSE06's gap. In our tests on 150 semiconductors to which it gave 1 to 4 eV, HSE06 missed the measured gap by 0.3 eV on average, and was up to about 1 eV too narrow in ionic ones.", "Coordinates of k are in the reciprocal axes of the conventional cell.", "The remaining notes are on the crystal's structure and ground state.", "The gap in r²SCAN+rVV10 is typically 20 to 30% too narrow, by our tests."], "values": {"refractive_index_at_long_wavelengths": 2.19, "electronic_permittivity": 4.81, "refractive_index_at_589_nm": 2.31, "refractive_index_at_589_nm_by_polarisation": {"at 51° from c": 2.24, "along b": 2.34, "at 31° from a": 2.34}, "birefringence_at_long_wavelengths": 0.076, "birefringence_at_589_nm": 0.103, "abbe_number": null, "onset_of_direct_absorption_at_1_per_μm_eV": 2.96, "onset_above_band_gap_eV": 0.45, "onset_of_direct_absorption_at_10_per_μm_eV": 3.53, "direct_absorption_at_589_nm_per_μm": 0, "efficiency_of_an_ideal_solar_cell_0.5_μm_thick_by_direct_absorption_percent": 5.2}, "structure": {"cell": {"a": 6.743, "b": 7.106, "c": 9.806, "beta": 110.08}, "sites": [["Cs", "2e", 0.2097, 0.25, 0.422], ["Sr", "2e", 0.2729, 0.25, 0.9584], ["P", "2e", 0.6828, 0.25, 0.8105], ["Se", "2e", 0.8675, 0.25, 0.0455], ["Se", "2e", 0.8809, 0.25, 0.6741], ["Se", "4f", 0.4761, -0.0003, 0.7678]], "relaxed_in": "r²SCAN+rVV10", "starting_structure": "a calculated one from the Alexandria database"}, "ground_state": {"method": "r²SCAN+rVV10", "program": "dft", "energy_above_hull_meV_per_atom": 0, "magnetic_order": "none"}, "notes_on_the_results": {"notes": ["Every transition is moved up by 0.61 eV, which makes the least direct gap 2.52 eV, as in HSE06. That is also its band gap, to within 0.02 eV.", "The transition across r²SCAN+rVV10's least direct gap, at the zone-boundary point k = (0.5, 0, 0), is weak: its Kane energy 2|p|²/m is 0.02 eV, as a mean over polarisations. The first transition at that point whose mean Kane energy is 1 eV or more lies 1.45 eV higher.", "Direct absorption that is under 1 per μm, but can still matter in a thick piece, begins at the least direct gap of 2.52 eV.", "Some polarisation reaches 1 per μm at 2.83 eV, and at 3.21 eV all of them do, a spread of 0.38 eV. The first polarisation lies along b and the last at 12° from c, 90° apart.", "Up to 10 eV, the mean ε₂, smoothed by 0.1 eV, has peaks of 4.9 at 5.2 eV, 8.2 at 7.7 eV and 5.7 at 8.7 eV.", "The mean index rises by 0.1070 from 656 to 486 nm, for an Abbe number of 12.2, which doesn't count, since the crystal absorbs at or near those wavelengths.", "Sunlight (AM1.5G) offers 6.1 mA/cm² above the band gap of 2.51 eV, of which a film 500 nm thick on a mirror, with no reflection at its front, absorbs 2.6. With only the radiative loss of a perfect absorber with that gap, a film's efficiency would be 5.2%."]}, "run_times": {"this_property": ["HSE06 single point with band energies (14 atoms, 24 k-points, bands at 4 k-points): 37 s on 16 vCPUs (Intel Xeon).", "r²SCAN+rVV10 single point with independent-particle optics (14 atoms, 36 k-points, 175 bands, k·p interpolation between the k-points): 4.9 min on 4 vCPUs (Intel Xeon).", "r²SCAN+rVV10 single point with independent-particle optics (14 atoms, 36 k-points, 1 k-point for the optics, 38 empty bands): 2.0 min on 4 vCPUs (Intel Xeon).", "Together these used 38 vCPU-minutes."]}}